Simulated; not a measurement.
{"formula": "CdTe", "space_group": "P6_3mc", "property": "point defect", "of": {"defect": "Ag on Cd's site"}, "method": {"name": "HSE06 supercell at one k-point, with the atoms held where r²SCAN+rVV10 left them after a search in PBEsol, and corrected for its size", "program": "VASP 6.6.1, with our DFT code for the band gap and the permittivities, and pydefect 0.10.1 for the correction", "known_error": "Only two deep acceptors' levels were checked, which were 0.06 and 0.13 eV deeper than measured."}, "notes": ["Charges from +3 to −3 were calculated, in a supercell of 48 atoms whose images lie 11.9 Å apart. There, at one mean-value k-point, away from Γ, VASP relaxed 19 defect structures with PBEsol, and then, with r²SCAN+rVV10, the best at each charge that the defect held. A relaxation stops, often at its first step in the second functional, once it is predicted to gain under 4 meV more in the first or 8 meV in the second, and that gain is counted. One that runs out of steps may have up to 50 meV left. The size correction (after Kumagai and Oba) uses a static permittivity of 10.0 to 10.4 by axis.", "Where Ag has a partly filled d or f shell, its levels are less sure, since its structures and spins are r²SCAN's, and a hybrid too can misplace such a shell.", "Only the nearest neighbours are listed, so longer bonds may be left out.", "The remaining notes are on the crystal's structure and ground state.", "The gap in r²SCAN+rVV10 is typically 20 to 30% too narrow, by our tests.", "With spin–orbit coupling a gap in r²SCAN+rVV10 is usually too narrow, so it needn't be nearer the real one than the gap without."], "caution": "Some of these results are doubtful; see the notes after them.", "structure": {"cell": {"a": 4.605, "c": 7.55}, "sites": [["Cd", "2b", "1/3", "2/3", 0], ["Te", "2b", "1/3", "2/3", 0.3742]], "relaxed_in": "r²SCAN+rVV10", "starting_structure": "a calculated one from the Materials Project"}, "values": {"host_band_gap_eV": 1.61, "stable_charges": [0, -1], "transition_levels": [{"charges": "0/-1", "above_valence_band_eV": null, "below_conduction_band_eV": null}]}, "ground_state": {"method": "r²SCAN+rVV10", "program": "our DFT code", "energy_above_hull_meV_per_atom": 0, "magnetic_order": "none"}, "notes_on_the_results": {"notes": ["VASP then ran HSE06 on three of the defect's structures and on the perfect cell, with the atoms held. Those are the states that were stable in r²SCAN or might become so, and the hybrid hasn't tested any other charge. The valence-band top is the perfect cell's highest level, moved by r²SCAN's step from its k-point to the true top, and the gap of 1.6 eV is HSE06's by our DFT code. These values leave out spin–orbit coupling, which narrows the ground state's gap by 0.26 eV.", "A carrier is widely spread in the hybrid. In so small a cell its exchange with itself and the size correction then make its level too deep, so that isn't settled. In our tests such acceptors came out 0.15 to 0.35 eV deeper than measured.", "As the Fermi level rises through the gap, the defect's charge goes from 0 to −1. (0/−1) isn't settled, and came out 0.21 eV above the valence-band top and 1.40 eV below the conduction-band bottom. No positive state was found to be stable in the gap (though the crossing (+1/0) lies only 0.12 eV inside the valence band).", "Counting from the valence-band top, the study from r²SCAN+rVV10's energies, in the same gap, has (0/−1) at 0.13 eV.", "At a charge of −1, it has 4 Te at 2.76 Å, where Cd had 4 Te at 2.82 Å. At a charge of 0, with one unpaired electron and 36% of the atoms' spin on two Te and one Ag, it has 4 Te at 2.75 Å, where Cd had 4 Te at 2.82 Å.", "At a charge of 0 a carrier has a wide orbital, which in so small a cell gains up to 0.08 eV too much by exchange with itself, so it may be bound that much less.", "Another form of this crystal is 3 meV per atom lower, so this one may be unstable to a distortion that this supercell can't hold."]}, "run_times": {"this_property": ["Our DFT code, r²SCAN single point, 2 runs (4 atoms): 6 s (75 k-points) and 7 s (320 k-points) on 4 vCPUs (AMD EPYC).", "Our DFT code, r²SCAN single point with band energies, 3 runs (4 atoms): from 6 s (75 k-points, bands at 3 k-points) to 10 s (75 k-points, bands at 60 k-points) on 4 vCPUs, summing to 22 s.", "Our DFT code, HSE06 single point (4 atoms, 144 k-points): 20 s on 16 vCPUs (AMD EPYC).", "Our DFT code, r²SCAN DFPT Γ-point phonons, permittivity and Born charges with their ground state (4 atoms, 196 k-points, 600-point k-mesh for the density and further k-points of its own for the field's response): 91 s on 4 vCPUs (AMD EPYC).", "pydefect, finite-size charge corrections, 21 runs: 1 to 3 s each on 4 vCPUs, summing to 41 s.", "Its runs, timed or not, include those on the perfect crystal, and the semilocal search for the defect's structures."]}}